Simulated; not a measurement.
{"formula": "TbOCl", "space_group": "P4/nmm", "property": "shifts of the vibrations at Γ with pressure", "method": {"name": "harmonic modes at Γ, from force constants by perturbation theory in r²SCAN, in cells with 2% less and more volume, with the shape and atoms relaxed", "program": "Our DFT code, with our own scripts for the modes and their slopes", "known_error": "In our tests on 14 insulators without moments, half of 62 measured slopes, all under 10 cm⁻¹ per GPa, were met within 0.4, and nine in ten within 1.1."}, "notes": ["A Grüneisen parameter is −d ln ν/d ln V, and a slope is that times the frequency over the bulk modulus, both at zero pressure and 0 K.", "In our tests, two codes' Grüneisen parameters differed by up to 0.15 for lines above 170 cm⁻¹, and mostly by up to 0.4 for those from 90 to 150, and none under 90 was compared. For a line near 90 cm⁻¹ that pressure softens fast, they were −5.9 and −4.4.", "Polar modes are taken at their transverse frequencies.", "Our tests of these vibrations against measurement had no crystal with a partly filled 4f shell in the core.", "The remaining notes are on the crystal's structure and ground state.", "Tb is calculated as trivalent, with its 4f electrons held in the core, so their moment and levels are left out. Its PAW file is pslibrary's, regenerated with an added f projector that was set by agreement with VASP.", "Tb's filled 4f level can really lie above the anions' bands, and narrow the gap greatly.", "The gap in r²SCAN is usually too narrow, unless a real 4f level lies inside it."], "values": {"highest_mode_slope_cm-1_per_GPa": 4.1, "highest_mode_gruneisen_parameter": 0.62, "least_gruneisen_parameter_of_modes_from_50_cm-1": 0.42, "modes": [{"frequency_cm-1": 101, "symmetry": "Eu", "allowed_in": "infrared", "gruneisen_parameter": 3.6, "slope_cm-1_per_GPa": 4.5, "kinetic_energy_and_motion": "Cl 83%, Tb 17%"}, {"frequency_cm-1": 118, "symmetry": "Eg", "allowed_in": "Raman", "gruneisen_parameter": 0.9, "slope_cm-1_per_GPa": 1.4, "kinetic_energy_and_motion": "Tb 100%"}, {"frequency_cm-1": 155, "symmetry": "A2u", "allowed_in": "infrared", "gruneisen_parameter": 4.0, "slope_cm-1_per_GPa": 7.8, "kinetic_energy_and_motion": "Cl 79%, Tb 20%"}, {"frequency_cm-1": 178, "symmetry": "A1g", "allowed_in": "Raman", "gruneisen_parameter": 1.99, "slope_cm-1_per_GPa": 4.4, "kinetic_energy_and_motion": "Tb 88%"}, {"frequency_cm-1": 196, "symmetry": "Eg", "allowed_in": "Raman", "gruneisen_parameter": 2.69, "slope_cm-1_per_GPa": 6.6, "kinetic_energy_and_motion": "Cl 100%"}, {"frequency_cm-1": 233, "symmetry": "A1g", "allowed_in": "Raman", "gruneisen_parameter": 1.39, "slope_cm-1_per_GPa": 4.1, "kinetic_energy_and_motion": "Cl 88%"}, {"frequency_cm-1": 369, "symmetry": "Eu", "allowed_in": "infrared", "gruneisen_parameter": 0.99, "slope_cm-1_per_GPa": 4.6, "kinetic_energy_and_motion": "O 92%; stretches Tb–O"}, {"frequency_cm-1": 391, "symmetry": "B1g", "allowed_in": "Raman", "gruneisen_parameter": 0.66, "slope_cm-1_per_GPa": 3.2, "kinetic_energy_and_motion": "O 100%; stretches Tb–O"}, {"frequency_cm-1": 510, "symmetry": "A2u", "allowed_in": "infrared", "gruneisen_parameter": 0.42, "slope_cm-1_per_GPa": 2.7, "kinetic_energy_and_motion": "O 92%; stretches Tb–O"}, {"frequency_cm-1": 526, "symmetry": "Eg", "allowed_in": "Raman", "gruneisen_parameter": 0.62, "slope_cm-1_per_GPa": 4.1, "kinetic_energy_and_motion": "O 100%; stretches Tb–O"}], "bulk_modulus_GPa": 80, "percent_change_of_axes_for_1_percent_of_volume": {"a": 0.15, "c": 0.7}}, "structure": {"origin_choice": 2, "cell": {"a": 3.903, "c": 6.687}, "sites": [["Tb", "2c", 0.25, 0.25, 0.1687], ["O", "2a", 0.75, 0.25, 0], ["Cl", "2c", 0.25, 0.25, 0.6293]], "relaxed_in": "r²SCAN", "starting_structure": "a calculated one from the Open Quantum Materials Database"}, "ground_state": {"method": "r²SCAN", "program": "our DFT code", "energy_above_hull_meV_per_atom": 0, "magnetic_order_without_4f_moments": "none"}, "notes_on_the_results": {"notes": ["A separate calculation of its harmonic spectrum, by frozen waves, found no imaginary mode at its own wavevectors."]}, "run_times": {"this_property": ["Our DFT code, r²SCAN relaxation in a fixed cell, 7 runs (6 atoms, 384 k-points): from 11 s (2 steps) to 19 s (4 steps) on 4 vCPUs (AMD EPYC), summing to 99 s.", "Our DFT code, r²SCAN DFPT Γ-point phonons with their ground state, 3 runs (6 atoms, 96 k-points): 49 to 75 s each on 4 vCPUs (Intel Xeon), summing to 3.3 min.", "Together these used 20 vCPU-minutes."]}}